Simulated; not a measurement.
{"formula": "LiHoZrS4", "space_group": "Imma", "property": "band gap", "method": {"name": "HSE06, without phonons or spin–orbit coupling", "program": "our DFT code", "known_error": "In our tests on six semiconductors with 4f electrons in the core, HSE06's gap was narrower than the measured one, mostly an edge of absorption, by 0.35 eV on average and by up to 0.6."}, "notes": ["Real 4f levels can lie within the gap, and absorb light below it.", "The remaining notes are on the crystal's structure and ground state.", "Ho is calculated as trivalent, with its 4f electrons held in the core, so their moment and levels are left out. Its PAW file is pslibrary's, regenerated with an added f projector that was set by agreement with VASP."], "values": {"band_gap_eV": 2.02, "gap_type": "direct", "valence_top_at": "Γ", "conduction_bottom_at": "Γ", "least_direct_gap_eV": 2.02}, "structure": {"cell": {"a": 7.558, "b": 7.824, "c": 10.91}, "sites": [["Li", "4e", 0, 0.25, 0.6212], ["Ho", "4a", 0, 0, 0], ["Zr", "4c", 0.25, 0.25, 0.25], ["S", "8h", 0, 0.0223, 0.2492], ["S", "8i", 0.2449, 0.25, 0.0154]], "relaxed_in": "r²SCAN", "starting_structure": "a calculated one from the Alexandria database"}, "ground_state": {"method": "r²SCAN", "program": "our DFT code", "energy_above_hull_meV_per_atom": 0, "band_gap_eV": 1.48, "magnetic_order_without_4f_moments": "none"}, "run_times": {"this_property": ["Our DFT code, HSE06 single point with band energies (14 atoms, 48 k-points, bands at 1 k-point): 87 s on 16 vCPUs (Intel Xeon)."]}}